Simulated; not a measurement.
{"formula": "Sr4Bi2S", "space_group": "Cmce", "property": "large polarons", "method": {"name": "r²SCAN+rVV10, by Fröhlich's model and Feynman's solution of it, from the band masses, the Born charges and the vibrations at Γ, with the response to a field in r²SCAN", "program": "dft", "known_error": "In our tests on six simple semiconductors and halides, the electrons' coupling lay within 20% of the value that follows from measurements in five (listed by Devreese, arXiv:cond-mat/0004497) and was half of it in CuCl (whose measured phonon we took from memory), and holes, edges of d or f bands and compounds of Pb, Bi or Po weren't tested."}, "notes": ["Spin–orbit coupling is left out. Where an edge is made of the levels of Bi, other than s levels, it can change that carrier's mass severalfold, and the other values change with the mass.", "Masses are in electron masses, at the polar phonons' energy from each band edge, and α is the Fröhlich coupling. The model leaves out short-range forces, which can trap a carrier whatever its α.", "The remaining notes are on the crystal's structure and ground state.", "The ground state's two gaps alone don't show whether spin–orbit coupling has inverted the bands.", "Without spin–orbit coupling, the gap in r²SCAN+rVV10 of a compound of Pb, Bi or Po can be far wider than the real one, as it is in PbTe and Bi₂Te₃.", "With spin–orbit coupling a gap in r²SCAN+rVV10 is usually too narrow, unless the bands are inverted, so it needn't be nearer the real one than the gap without."], "caution": "Some of these results are doubtful; see the notes after them.", "values": {"electron_frohlich_coupling": null, "electron_polaron_binding_meV": null, "electron_polaron_mass_m_e": null, "hole_frohlich_coupling": null, "hole_polaron_binding_meV": null, "hole_polaron_mass_m_e": null, "mean_longitudinal_polar_phonon_meV": null}, "structure": {"cell": {"a": 7.555, "b": 16.947, "c": 8.195}, "sites": [["Sr", "8e", 0.25, 0.0196, 0.25], ["Sr", "8f", 0, 0.1776, 0.9238], ["Bi", "8f", 0, 0.1327, 0.5249], ["S", "4a", 0, 0, 0]], "relaxed_in": "r²SCAN+rVV10", "starting_structure": "a calculated one from the Alexandria database"}, "ground_state": {"method": "r²SCAN+rVV10", "program": "dft", "energy_above_hull_meV_per_atom": 58, "magnetic_order": "none"}, "notes_on_the_results": {"notes": ["A polar vibration is so soft that the coupling depends on small errors in the forces. The lowest polar one lies at 22 cm⁻¹, and its kinetic energy is 78% Sr and 22% Bi. Adding (2.5 meV)² to the square of each vibration's energy changes the coupling by more than our limit of 8%.", "ε∞ is 8.33 and ε₀ is too large to be sure of, and 1/ε∞ − 1/ε₀, as a mean over directions, is 0.0839. The longitudinal polar modes that screen most lie between 4 and 23 meV. One mean stands for them only roughly. Of all this, only ε∞ counts as a value.", "Electrons, at Γ: the conductivity mass is 0.13, and α uses ⟨√m⟩² = 0.13. Summed over the polar modes, α is 1.13, and with a mean phonon of 11 meV the length √(ħ/2mω) is 50.9 Å. The polaron is bound by 12.9 meV, and its mass is 0.16. None of these numbers for the electrons counts as a value, since they rest on that soft vibration.", "Holes, at Γ: the conductivity mass is 0.39, and α uses ⟨√m⟩² = 0.61. Summed over the polar modes, α is 2.50, and with a mean phonon of 11 meV the length √(ħ/2mω) is 23.7 Å. The polaron is bound by 29.0 meV, and its mass is 0.95. With the band's anisotropy, the coupling is taken to add to the polaron's mass as α = 3.90 would in a round band. By direction and band, the masses run from about 0.14 to 2.7 or more, so one mass stands for them only roughly. None of these numbers for the holes counts as a value, since they rest on that soft vibration.", "With so narrow a calculated gap, ε∞ and a light band's mass can be far off, and the polarons' values with them."]}, "run_times": {"this_property": ["r²SCAN+rVV10 finite-difference Γ-point phonons with their ground state, 2 runs (14 atoms): 4.2 min (48 k-points) and 5.1 min (162 k-points) on 16 vCPUs (Intel Xeon).", "r²SCAN DFPT permittivity and Born charges with their ground state (14 atoms, 48 k-points, 6×6×6 k-mesh for the density and further k-points of its own for the field's response): 2.5 min on 16 vCPUs (Intel Xeon).", "r²SCAN+rVV10 single point with band energies (14 atoms, 48 k-points, bands at 56 k-points): 23 s on 16 vCPUs (Intel Xeon).", "Together these used 3.2 vCPU-hours."]}}